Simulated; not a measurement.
{"formula": "In3NpBr6", "space_group": "P2_1/c", "property": "Mössbauer parameters", "of": {"nucleus": "237Np"}, "method": {"name": "r²SCAN", "program": "dft", "known_error": "In our tests its isomer shifts missed 6 measured ones by 6 mm/s on average, of a range of 92."}, "notes": ["The parameters are for atoms at rest. They are calculated with harder PAW data than usual. Velocities are for the γ ray of 59.54 keV. They are calculated without the U, on the structure and in the magnetic order that r²SCAN+U gave. The coupling is eQVzz, for the ground level's tabulated quadrupole moment Q of +3886 mb (Stone, IAEA, INDC(NDS)-0833, 2021).", "The isomer shift is against NpAl₂, from the density at the nucleus by a straight line that is fitted to the measured shifts of 6 sites. So few sites, of which only one is in a metal, make the known error itself unsure. The one of Np(VI) was missed by 16 mm/s when it was left out of the fit. We haven't compared this nucleus's calculated couplings with measured ones.", "Spin–orbit coupling is left out, which can move the gradients at and beside In and Np. In our tests it moved some heavy elements' by next to nothing, and Bi's in Bi₂Se₃ by over half.", "The gradients are those of the magnetic state, whose order, uneven filling of the orbitals or slight distortion can give a site a gradient or an asymmetry that the structure's symmetry forbids.", "The remaining notes are on the crystal's structure and ground state.", "The ground state's moments on neptunium are the spins alone, without the orbital moments that spin–orbit coupling brings. The real moments on neptunium, and their order, may be quite different, or they may vanish.", "With spin–orbit coupling a gap in r²SCAN+U is usually too narrow, so it needn't be nearer the real one than the gap without.", "r²SCAN+U can choose the wrong magnetic order, or give one to a crystal that really has none."], "caution": "The crystal's structure or ground state is in some doubt; see the notes after the results.", "structure": {"cell": {"a": 7.591, "b": 8.76, "c": 12.843, "beta": 120.01}, "sites": [["In", "2a", 0, 0, 0], ["In", "4e", 0.1929, 0.0859, 0.7293], ["Np", "2d", 0.5, 0, 0.5], ["Br", "4e", 0.1323, 0.1604, 0.4553], ["Br", "4e", 0.258, 0.7231, 0.4143], ["Br", "4e", 0.4132, 0.0686, 0.2573]], "relaxed_in": "r²SCAN+U (U = 1 eV on Np)", "starting_structure": "a calculated one from the Alexandria database"}, "values": {"sites": {"Np": {"isomer_shift_mm_per_s": 29, "quadrupole_coupling_mm_per_s": null}}}, "ground_state": {"method": "r²SCAN+U", "program": "dft", "energy_above_hull_meV_per_atom": 37, "magnetic_order": "ferromagnetic", "kind_of_order_is_decided_in_this_method": false}, "notes_on_the_results": {"notes": ["At Np the calculation gives a quadrupole coupling eQVzz of +10.10 mm/s, from Vzz = +5.16 at 58° to its shortest bond (to Br) and η = 0.82, with Vzz in 10²¹ V/m².", "No quadrupole coupling is given as a value, since the f shell may be partly filled, and this calculation can't be relied on for which of its orbitals are filled.", "No hyperfine field is given, since at Np it usually comes mostly from the 5f electrons' orbital moment, which needs spin–orbit coupling.", "The remaining notes are on the crystal's structure and ground state.", "The magnetic order is undecided, since the lowest states are too close to rank with confidence. The spins lie 7.6 Å or more apart and hardly couple, so they would be paramagnetic at all but the lowest temperatures.", "The gap depends on the order: in r²SCAN+U and on the same k-points, another state, with opposed spins and no net moment, has a gap that is 0.09 eV wider.", "The electrons with a U may settle in several states, and this is the lowest that a search found in this cell."]}, "run_times": {"this_property": ["r²SCAN single point (20 atoms, 12 k-points, spin-polarised): 82 s on 4 vCPUs (Intel Xeon).", "r²SCAN single point (20 atoms, 60 k-points, spin-polarised): 64 s on 16 vCPUs (Intel Xeon).", "r²SCAN single point with electric field gradients (20 atoms, 60 k-points, spin-polarised, 800 eV cutoff): 6.5 min on 16 vCPUs (Intel Xeon).", "Together these used 2.1 vCPU-hours."]}}